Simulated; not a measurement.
{"formula": "C8H6N4OS", "space_group": "P-1", "property": "refractive index and optical absorption", "method": {"name": "r²SCAN+rVV10 by independent particles, moved to HSE06's gap, without excitons, local fields, phonons or spin–orbit coupling", "program": "dft", "known_error": "In our tests on three crystals of molecules or rare-gas atoms the refractive index was 6 to 9% too high, partly because their relaxed cells are denser than the measured ones."}, "notes": ["Local fields, which are strong in a molecule or a molecular ion, would lower the index most along its bonds, and can halve the birefringence, though they hardly changed a carbonate's.", "The onsets rest on HSE06's gap, which is too narrow in such crystals, and leave out excitons, which lower a real edge and so take back much of that error, or reverse it. In our two tests, that gap lay 0.3 and 0.4 eV above the measured edge of absorption.", "Coordinates of k are in the reciprocal axes of the conventional cell.", "The remaining notes are on the crystal's structure and ground state.", "In a crystal of molecules, the gap in r²SCAN+rVV10 was typically 35 to 45% narrower than by G₀W₀ in our tests."], "values": {"refractive_index_at_long_wavelengths": 1.82, "electronic_permittivity": 3.31, "refractive_index_at_589_nm": 1.87, "refractive_index_at_589_nm_by_polarisation": {"at 36° from c": 1.74, "at 46° from b": 1.9, "at 28° from a": 1.95}, "birefringence_at_long_wavelengths": 0.194, "birefringence_at_589_nm": 0.207, "abbe_number": 22, "onset_of_direct_absorption_at_1_per_μm_eV": 3.81, "onset_above_band_gap_eV": 0.1, "onset_of_direct_absorption_at_10_per_μm_eV": 3.9, "direct_absorption_at_589_nm_per_μm": 0, "efficiency_of_an_ideal_solar_cell_0.5_μm_thick_by_direct_absorption_percent": 0.2}, "structure": {"cell": {"a": 5.837, "b": 7.216, "c": 10.643, "alpha": 79.56, "beta": 87.18, "gamma": 73.17}, "sites": [["C", "2i", 0.0556, 0.0412, 0.3377], ["C", "2i", 0.1003, 0.0749, 0.65], ["C", "2i", 0.1612, 0.266, 0.9946], ["C", "2i", 0.258, 0.6932, 0.6526], ["C", "2i", 0.3639, 0.3529, 0.8189], ["C", "2i", 0.3685, 0.2222, 0.0667], ["C", "2i", 0.4263, 0.6924, 0.1107], ["C", "2i", 0.4164, 0.807, 0.6362], ["H", "2i", -0.0048, 0.2469, 0.0381], ["H", "2i", 0.0312, 0.2315, 0.649], ["H", "2i", 0.2475, 0.9753, 0.3325], ["H", "2i", 0.2611, 0.6746, 0.1558], ["H", "2i", 0.3677, 0.1694, 0.1685], ["H", "2i", 0.3933, 0.2579, 0.3769], ["O", "2i", 0.3687, 0.6036, 0.3829], ["N", "2i", 0.0241, 0.7651, 0.6653], ["N", "2i", 0.1586, 0.3325, 0.869], ["N", "2i", 0.3358, 0.9996, 0.6377], ["N", "2i", 0.4253, 0.7573, 0.9849], ["S", "2i", 0.3713, 0.4329, 0.647]], "relaxed_in": "r²SCAN+rVV10", "starting_structure": "a measured one from the Crystallography Open Database"}, "ground_state": {"method": "r²SCAN+rVV10", "program": "dft", "energy_above_hull_meV_per_atom": 350, "magnetic_order": "none"}, "notes_on_the_results": {"notes": ["Every transition is moved up by 1.11 eV, which makes the least direct gap 3.81 eV, as in HSE06. The band gap in HSE06 is 3.71 eV, and without phonons nothing is absorbed between the two.", "The transition across r²SCAN+rVV10's least direct gap, at the zone-boundary point k = (0.5, 0, −0.5), is weak: its Kane energy 2|p|²/m is 0.13 eV, as a mean over polarisations. The first transition at that point whose mean Kane energy is 1 eV or more lies 1.90 eV higher. But absorption is strong just above that gap, so the transition across the least direct gap doesn't describe the edge.", "Some polarisation reaches 1 per μm at 3.81 eV, and at 4.15 eV all of them do, a spread of 0.34 eV. The first polarisation lies at 29° from c and the last at 12° from a, 78° apart.", "Up to 11 eV, the mean ε₂, smoothed by 0.1 eV, has 5 peaks, of which the lowest in energy and the most prominent are 0.77 at 4.4 eV, 4.0 at 5.4 eV, 3.1 at 6.4 eV and 4.0 at 7.3 eV.", "The remaining notes are on the crystal's structure and ground state.", "Its volume ends 6% smaller than in the measured structure from which it began. The calculation leaves out thermal and zero-point expansion."]}, "run_times": {"this_property": ["HSE06 single point with band energies (40 atoms, 24 k-points, bands at 5 k-points): 27 s on 16 vCPUs (AMD EPYC).", "r²SCAN+rVV10 single point with independent-particle optics (40 atoms, 40 k-points, 170 bands, k·p interpolation between the k-points): 31 s on 16 vCPUs (AMD EPYC).", "r²SCAN+rVV10 single point with independent-particle optics (40 atoms, 40 k-points, 1 k-point for the optics, 58 empty bands): 21 s on 16 vCPUs (AMD EPYC).", "Together these used 21 vCPU-minutes."]}}